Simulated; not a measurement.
{"formula": "KCe2NbO6", "space_group": "C2/m", "property": "relaxed structure and formation energy", "method": {"name": "r²SCAN+U (U = 1 eV on Ce)", "program": "dft", "known_error": "On oxides and halides of Ce and uranium in our tests, it missed measured formation enthalpies by 0.04 eV per atom on average."}, "notes": ["A learned potential took the relaxation's first steps, and DFT finished it. No distortion of lower symmetry was looked for, except any that an order of spins or orbitals brings, so the crystal may be unstable against one.", "The hull is built from a list of measured and predicted phases of these elements, in the same method. Most of those were relaxed by a learned potential and then loosely by DFT, which in a few left the potential's cell as it was.", "The energies of the metals with a U, and of O₂, F₂ and Cl₂, each have a shift that is fitted to measured formation enthalpies.", "A label such as Ce1 counts that element's sites, in the structure's order.", "The formation energy is relative to bcc K, Ce's fitted energy, bcc Nb and O₂'s fitted energy.", "Our list of phases has no other structure of this formula, so none was compared.", "The electrons with a U may settle in several states, and this is the lowest that a search found in this cell. The moment on Ce is the spin alone, without the orbital moment, which opposes the spin and is usually larger.", "In our tests on UO₂, CeO₂ and CeF₃, the gap in r²SCAN+U was about 1 to 3 eV too narrow (against the measured gaps in Chen and Kaltsoyannis, J. Phys. Chem. C 126, 11426, 2022; Lukens et al., Chemical Science, 2023; and Itoh et al., Journal of Luminescence, 2009).", "r²SCAN+U can choose the wrong magnetic order, or give one to a crystal that really has none."], "caution": "Some of these results are doubtful; see the notes after them.", "values": {"formation_energy_eV_per_atom": -3.373, "energy_above_hull_meV_per_atom": 0, "band_gap_eV": 1.31, "gap_is_direct": false, "least_direct_gap_eV": 1.33, "density_g_per_cm3": 5.47, "volume_Å3_per_atom": 15.42, "magnetic_order": "antiferromagnetic", "kind_of_order_is_decided_in_this_method": false, "net_moment_μB_per_formula_unit": 0.0, "dimensions_of_bonding": 3, "is_polar": false, "nearest_neighbours_Å": {"Nb–O": 1.84, "Ce–O": 2.35, "K–O": 2.6}, "neighbours": {"K": "7 O at 2.60 to 2.97 Å [2 more O at 3.50 Å]", "Ce1": "8 O at 2.39 to 2.60 Å [CeO₈ cube]", "Ce2": "7 O at 2.35 to 2.55 Å", "Nb": "5 O (1 at 1.84, 2 at 1.94 and 2 at 2.00 Å) [NbO₅ square pyramid]", "O1": "4 Ce (2 at 2.35 and 2 at 2.39 Å)", "O2": "1 Nb at 1.84 Å, 1 Ce at 2.55 Å and 3 K (1 at 2.60 and 2 at 2.97 Å)", "O3": "1 Nb at 1.94 Å, 2 Ce at 2.47 and 2.49 Å and 2 K at 2.74 and 2.83 Å", "O4": "1 Nb at 2.00 Å and 3 Ce (1 at 2.50, 1 at 2.56 and 1 at 2.60 Å)"}, "shortest_distances_of_other_pairs_Å": {"K–K": 3.02, "K–Nb": 3.43, "Ce–Nb": 3.44, "K–Ce": 3.71, "Ce–Ce": 3.73}, "lowest_mixture_of_other_formulas": [{"formula": "Ce3NbO7", "space_group": "Cmcm", "share_of_atoms": 0.733, "formation_energy_eV_per_atom": -3.674, "structure_is_by_analogy": true}, {"formula": "K3NbO4", "space_group": "P-1", "share_of_atoms": 0.267, "formation_energy_eV_per_atom": -2.467, "structure_is_by_analogy": true}], "energy_above_that_mixture_meV_per_atom": -21}, "structure": {"cell": {"a": 12.633, "b": 5.743, "c": 8.832, "beta": 105.78}, "sites": [["K", "4i", 0.1151, 0, 0.4807], ["Ce", "4i", 0.1294, 0, 0.9286], ["Ce", "4i", 0.4103, 0, 0.7935], ["Nb", "4i", 0.3414, 0, 0.2975], ["O", "4g", 0, 0.2511, 0], ["O", "4i", 0.3239, 0, 0.4971], ["O", "8j", 0.0477, 0.2688, 0.7067], ["O", "8j", 0.237, 0.2323, 0.1694]], "relaxed_in": "r²SCAN+U (U = 1 eV on Ce)", "before_relaxation": {"source": "a guess, made by putting other elements into another crystal's structure, and relaxing or resizing it with learned potentials", "space_group": "C2/m", "cell": {"a": 12.696, "b": 5.761, "c": 8.86, "beta": 105.84}, "sites": [["K", "4i", 0.1154, 0, 0.4799], ["Ce", "4i", 0.1288, 0, 0.9297], ["Ce", "4i", 0.4106, 0, 0.7951], ["Nb", "4i", 0.341, 0, 0.2963], ["O", "4g", 0, 0.2518, 0], ["O", "4i", 0.3251, 0, 0.4985], ["O", "8j", 0.0481, 0.2665, 0.7086], ["O", "8j", 0.2351, 0.2333, 0.1678]]}}, "notes_on_the_results": {"notes": ["The lowest orders that were compared lie within 1 meV per magnetic atom of each other, so in this method the crystal would order only below about 10 K, if at all, unless other pairs of spins couple more strongly.", "Through its 8 O, Ce1 shares edges with 8 Ce and 3 Nb. Through its 7 O, Ce2 shares edges with 6 Ce and 1 Nb, and corners with 3 Nb. Through its 5 O, Nb shares edges with 4 Ce, and corners with 3 Ce. That count leaves out K.", "The relaxed crystal is itself among the listed phases, one built by analogy with a form of KNd₂NbO₆.", "The magnetic order is undecided, since the lowest states are too close to rank with confidence.", "The gap depends on the order: in r²SCAN+U and on the same k-points, another state, with a net moment of 1.0 μB per formula unit, has a gap that is 0.06 eV narrower.", "Occupations of the f shells' natural orbitals, out of 1 for each spin, with U = 1 eV on Ce: Ce1, majority 0.98, 0.05, 0.02, 0.01 × 4 and minority 0.04, 0.01 × 6; Ce2, majority 0.98, 0.04, 0.02 × 2, 0.01 × 3 and minority 0.03, 0.02, 0.01 × 5.", "The band gap is indirect, from the zone-boundary point k = (0.5, 0.5, 0) to the zone-boundary point k = (0, 0, 0.5). The least direct gap lies at the zone-boundary point k = (0, 0, 0.5). Here k is in the reciprocal axes of the conventional cell."]}, "run_times": {"relaxation_and_ground_state": ["The learned potential PET-MAD, first guess at the structure, which DFT may not use (20 atoms): 14 s on 4 vCPUs (AMD EPYC).", "r²SCAN+U single point, 3 runs (20 atoms): from 1.7 min (48 k-points, light settings) to 3.6 min (30 k-points, spin-polarised) on 4 vCPUs (Intel Xeon), summing to 7.2 min.", "r²SCAN+U single point, 31 runs (light settings): from 14 s (20 atoms, 24 k-points, spin-polarised) to 1.9 min (20 atoms, 48 k-points, spin-polarised) on 16 vCPUs, summing to 34 min.", "r²SCAN+U search for the lowest filling of the orbitals, 2 runs (20 atoms, spin-polarised, light settings): 7.5 min (12 k-points) and 9.8 min (15 k-points) on 4 vCPUs (Intel Xeon).", "r²SCAN+U relaxation, with its SCF unconverged, 6 runs (20 atoms, spin-polarised): from 2.4 min to 13 min (both of those: 144 k-points) on 16 vCPUs, summing to 36 min.", "r²SCAN+U relaxation (20 atoms, 72 k-points, spin-polarised, 9 steps): 25 min on 16 vCPUs (Intel Xeon).", "r²SCAN+U relaxation, 5 runs (20 atoms, spin-polarised): from 8.8 min (75 k-points, 4 steps) to 23 min (144 k-points, 2 steps) on 32 vCPUs (Intel Xeon), summing to 76 min.", "r²SCAN+U single point with band energies, 2 runs (20 atoms, 144 k-points, spin-polarised): 96 s (bands at 67 k-points) and 5.0 min (bands at 133 k-points) on 16 vCPUs.", "Together these used 70 vCPU-hours."]}}